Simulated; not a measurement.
{"material": "amorphous SiO₂/largely crystalline HfO₂ with an oxide layer of 50% Ce and 50% Ge", "family": "dipole layers between amorphous silica and largely crystalline hafnia", "design": {"dopant": "Ge", "codopant": "Ce", "share": 50}, "added_cations_1e14_per_cm2": {"Ce": 3.63, "Ge": 3.63}, "method": "Learned potentials made this structure. NEP89 quenched the two films, and PET-MAD relaxed them, and then, with every mass set to 25 u, melted the middle of the stack at 5000 K, held it at 3200 K for 4.5 ps, cooled it to 1400 K in 9 ps and then to 100 K, and relaxed it. r²SCAN at 500 eV (PAW, Γ point, dipole correction) then relaxed it for up to 12 steps, towards 0.12 eV/Å. Atoms tagged 0 stayed where the potentials put them, and those tagged 2 moved as one body. The undoped stacks' and crystalline oxides' values were calculated beforehand in the DFT code, with the same PAW files. A threshold shift is the vacuum step of a blank, which is the same stack with a layer of HfO₂, less this stack's.", "check_against_measurements": "This method missed its check: for six elements, differences between mean shifts were 0.32 V off, where 0.25 was allowed and predicting no change gives 0.44. That supports a large change's direction, and not its size. The other quantities are unchecked. No measured shift was compared for Ce. No measured shift was compared for Ge.", "limits": "There is no silicon channel, gate metal or fixed charge, and the layer was put at the interface by hand. The potentials have no explicit long-range electrostatics. PET-MAD's energies favour large dipoles more than r²SCAN's do, so it probably exaggerates differences between layers. The slab's free faces can set its gap. The melt's height is fixed by an assumed volume for each oxide, which the added thickness mostly repeats.", "note": "This is one small glass. Its step scatters from glass to glass by 0.6 to 1.2 V, depending on the layer, so only the mean of many is a prediction. A state's shares are as the DFT code divides it among the atoms, and another division would give other shares.", "zero_of_the_shifts": "The blank only adds HfO₂ to HfO₂, which should shift nothing, yet its vacuum step lies 0.26 ± 0.05 V from that of the stack with no layer, for an unknown cause. So the zero of these shifts is unsure by about that much, and those from the blank were mostly more negative than the measured ones.", "threshold_shift_of_all_cells_V": {"mean": -0.392, "standard_error": 0.061, "cells": 122, "mean_from_the_stack_with_no_layer": -0.126}, "r2SCAN": {"vacuum_step_hafnia_less_silica_eV": -1.73, "slab_gap_eV": 1.689, "highest_filled_state_shares": {"O": 0.95, "Si": 0.0, "Hf": 0.04, "Ce": 0.01, "Ge": 0.0}, "lowest_empty_state_shares": {"O": 0.04, "Si": 0.0, "Hf": 0.0, "Ce": 0.96, "Ge": 0.0}, "threshold_shift_V": 0.639, "largest_force_left_eV_per_angstrom": 0.508, "dopants": {"Ce": {"effective_coordination_number": 5.27, "oxygen_bond_angstrom": 2.257, "share_of_its_oxygens_on_Si": 0.3, "share_of_its_oxygens_on_Hf": 0.5}, "Ge": {"effective_coordination_number": 4.06, "oxygen_bond_angstrom": 1.777, "share_of_its_oxygens_on_Si": 0.18, "share_of_its_oxygens_on_Hf": 0.59}}, "Si_O_Si_bridges": 45, "oxygens_on_one_Si": 7, "O_O_bonds": 0}, "structure_from_the_learned_potentials": {"cell_angstrom": [10.5, 10.5, 30.0], "elements": "O O O Si O O Si Si O O O O O O Si O O Si Si O O O Si O O Si Si Si Si O O O Si Si O O O O O O O O O Si O Si O O O O O O Si Si Si O Si O Si O Si O O Si O Si Si O O O O O O O Hf Hf O O O Hf O O O Hf O Hf Hf O O O O Hf O Hf O O Hf O Hf O Hf O O Hf O Hf O O O O O O Hf O O O O Hf Hf Hf O O O O O Hf O Hf O O O Hf Hf Hf O O Hf O Hf O O O O O O O Ce O O O O Ge O Ce O Ge O Ge O O O O Ge O O Ce O Ce", "tags": "010101000100110001111001111100000010100001110011001100111000000011110011212111122111122221111111211112222122122221112211222111121211211221221121111111111111111111111111", "positions_angstrom": [[1.491, 1.993, 9.081], [2.334, 4.05, 10.481], [9.067, 2.102, 5.575], [5.789, 9.674, 11.317], [9.126, 8.83, 7.733], [2.945, 5.466, 12.489], [10.117, 4.784, 8.457], [3.852, 3.66, 6.744], [1.049, 8.034, 7.8], [4.894, 8.676, 10.427], [8.272, 7.332, 5.733], [5.706, 0.946, 8.302], [7.639, 2.046, 10.066], [0.384, 10.12, 9.238], [5.2, 6.271, 7.359], [8.322, 10.027, 5.538], [3.523, 3.583, 8.304], [0.86, 0.876, 10.107], [2.282, 4.025, 12.086], [0.697, 4.134, 12.457], [9.325, 8.529, 12.696], [2.605, 4.09, 5.832], [10.39, 8.672, 8.736], [2.274, 0.113, 13.807], [9.337, 6.06, 12.006], [8.619, 1.999, 11.363], [8.695, 0.797, 14.156], [9.875, 4.585, 11.619], [1.323, 4.971, 6.206], [8.034, 4.657, 5.929], [4.728, 7.453, 6.353], [4.507, 6.543, 8.806], [7.152, 0.854, 9.053], [3.943, 8.838, 6.649], [2.71, 7.318, 10.405], [4.949, 4.838, 6.654], [10.163, 4.672, 10.03], [9.481, 3.463, 7.753], [6.614, 1.457, 5.856], [8.233, 0.871, 7.834], [0.058, 4.29, 5.467], [6.9, 10.196, 10.195], [7.704, 5.926, 15.438], [3.907, 7.888, 9.469], [1.112, 4.947, 7.835], [1.286, 8.006, 6.187], [10.091, 1.484, 10.902], [3.878, 1.957, 10.258], [4.82, 10.1, 6.222], [6.773, 6.34, 7.62], [8.715, 3.525, 11.898], [10.072, 7.822, 10.099], [9.26, 3.594, 6.136], [5.319, 1.043, 6.712], [2.796, 2.877, 9.492], [0.871, 2.362, 15.527], [3.408, 1.242, 11.651], [9.29, 6.03, 7.818], [9.034, 8.709, 6.108], [0.013, 8.662, 5.459], [8.076, 6.075, 6.736], [2.578, 8.879, 5.799], [1.52, 6.485, 5.71], [8.101, 0.973, 6.212], [6.501, 8.856, 12.504], [2.636, 6.998, 11.992], [10.026, 7.508, 11.698], [1.065, 7.388, 12.33], [3.565, 8.89, 8.228], [4.25, 2.17, 6.316], [2.03, 0.466, 11.18], [8.108, 1.157, 12.655], [6.925, 5.469, 23.835], [9.464, 0.153, 17.108], [4.213, 5.706, 23.934], [4.111, 10.191, 19.927], [3.717, 1.734, 15.489], [10.123, 3.8, 19.876], [1.654, 10.334, 16.339], [4.329, 1.803, 23.974], [8.237, 0.354, 23.976], [7.64, 10.187, 14.77], [7.374, 4.091, 20.667], [6.36, 7.574, 18.569], [5.977, 3.167, 16.502], [6.994, 7.396, 23.148], [1.43, 3.662, 22.365], [5.291, 7.419, 24.367], [0.01, 3.586, 23.954], [5.807, 6.014, 17.511], [2.276, 9.136, 19.035], [5.749, 5.134, 15.87], [9.826, 7.668, 15.28], [0.808, 10.224, 18.109], [8.357, 1.426, 21.568], [2.557, 7.817, 15.246], [9.587, 9.176, 23.77], [2.417, 0.996, 20.48], [4.104, 5.536, 20.175], [8.478, 6.51, 18.785], [2.694, 2.613, 19.203], [8.053, 8.154, 24.541], [8.34, 6.279, 22.003], [9.203, 5.206, 23.528], [5.72, 2.053, 22.541], [9.763, 2.517, 16.688], [2.743, 2.213, 22.892], [4.923, 5.493, 22.12], [10.264, 10.371, 20.083], [2.358, 5.119, 23.371], [3.007, 0.095, 24.134], [8.512, 9.11, 22.059], [6.415, 3.975, 22.386], [5.86, 0.599, 20.43], [3.366, 9.588, 21.814], [2.451, 4.029, 20.664], [10.286, 6.866, 24.014], [4.202, 9.033, 23.604], [9.618, 1.897, 19.98], [9.297, 8.683, 20.141], [4.66, 3.753, 24.449], [5.521, 0.114, 24.094], [8.048, 3.393, 23.433], [9.525, 4.434, 16.798], [2.19, 3.7, 17.642], [1.568, 7.308, 19.105], [0.638, 1.752, 18.448], [9.414, 1.898, 23.311], [1.0, 6.256, 17.301], [0.235, 0.448, 23.921], [4.602, 3.678, 19.447], [8.993, 5.31, 20.316], [6.857, 0.213, 22.468], [9.244, 6.396, 16.748], [7.743, 9.235, 19.027], [2.906, 7.446, 23.83], [1.716, 0.317, 22.401], [5.792, 6.579, 20.132], [1.322, 6.924, 22.622], [5.827, 8.867, 22.201], [0.345, 1.949, 21.812], [0.027, 5.167, 21.993], [0.864, 8.892, 22.737], [4.925, 8.841, 18.74], [8.508, 2.06, 15.169], [10.166, 0.196, 14.143], [7.558, 7.96, 14.172], [3.573, 8.023, 12.796], [5.449, 6.846, 14.555], [0.044, 7.139, 20.548], [10.383, 8.396, 18.31], [4.117, 8.015, 14.497], [3.207, 6.186, 18.459], [5.607, 0.996, 15.28], [7.591, 8.215, 16.717], [2.082, 1.164, 15.196], [4.967, 9.49, 14.965], [2.5, 5.281, 17.042], [4.746, 0.342, 12.006], [4.068, 1.254, 18.514], [6.561, 0.438, 17.214], [2.563, 6.769, 20.898], [7.938, 9.851, 17.285], [3.683, 5.197, 15.797], [8.354, 2.19, 18.455], [0.883, 8.944, 14.357], [2.999, 2.611, 12.585], [6.126, 2.244, 18.679]]}, "structure_after_r2SCAN": {"cell_angstrom": [10.5, 10.5, 30.0], "elements": "O O O Si O O Si Si O O O O O O Si O O Si Si O O O Si O O Si Si Si Si O O O Si Si O O O O O O O O O Si O Si O O O O O O Si Si Si O Si O Si O Si O O Si O Si Si O O O O O O O Hf Hf O O O Hf O O O Hf O Hf Hf O O O O Hf O Hf O O Hf O Hf O Hf O O Hf O Hf O O O O O O Hf O O O O Hf Hf Hf O O O O O Hf O Hf O O O Hf Hf Hf O O Hf O Hf O O O O O O O Ce O O O O Ge O Ce O Ge O Ge O O O O Ge O O Ce O Ce", "tags": "010101000100110001111001111100000010100001110011001100111000000011110011212111122111122221111111211112222122122221112211222111121211211221221121111111111111111111111111", "positions_angstrom": [[1.491, 1.993, 9.081], [2.265, 4.137, 10.444], [9.067, 2.102, 5.575], [5.782, 9.746, 11.25], [9.126, 8.83, 7.733], [2.959, 5.578, 12.455], [10.117, 4.784, 8.457], [3.852, 3.66, 6.744], [1.049, 8.034, 7.8], [4.992, 8.629, 10.398], [8.272, 7.332, 5.733], [5.706, 0.946, 8.302], [7.558, 2.11, 10.031], [0.296, 10.14, 9.246], [5.2, 6.271, 7.359], [8.322, 10.027, 5.538], [3.523, 3.583, 8.304], [0.803, 0.908, 10.079], [2.209, 4.173, 12.048], [0.637, 4.356, 12.448], [9.429, 8.769, 12.511], [2.605, 4.09, 5.832], [10.39, 8.672, 8.736], [2.739, 0.531, 13.401], [9.302, 6.22, 12.02], [8.585, 2.133, 11.279], [8.95, 1.057, 13.995], [9.805, 4.725, 11.611], [1.323, 4.971, 6.206], [8.034, 4.657, 5.929], [4.728, 7.453, 6.353], [4.507, 6.543, 8.806], [7.152, 0.854, 9.053], [3.943, 8.838, 6.649], [2.734, 7.41, 10.409], [4.949, 4.838, 6.654], [10.108, 4.754, 10.031], [9.481, 3.463, 7.753], [6.614, 1.457, 5.856], [8.233, 0.871, 7.834], [0.058, 4.29, 5.467], [6.958, 10.195, 10.17], [7.951, 6.252, 15.178], [3.942, 7.903, 9.455], [1.112, 4.947, 7.835], [1.286, 8.006, 6.187], [10.044, 1.625, 10.813], [3.731, 2.005, 10.451], [4.82, 10.1, 6.222], [6.773, 6.34, 7.62], [8.641, 3.655, 11.857], [10.121, 7.775, 10.055], [9.26, 3.594, 6.136], [5.319, 1.043, 6.712], [2.777, 2.906, 9.53], [1.127, 2.815, 15.104], [3.246, 1.192, 11.857], [9.29, 6.03, 7.818], [9.034, 8.709, 6.108], [0.013, 8.662, 5.459], [8.076, 6.075, 6.736], [2.578, 8.879, 5.799], [1.52, 6.485, 5.71], [8.101, 0.973, 6.212], [6.539, 9.009, 12.472], [2.669, 7.105, 11.988], [10.085, 7.611, 11.654], [1.099, 7.483, 12.32], [3.565, 8.89, 8.228], [4.25, 2.17, 6.316], [1.902, 0.429, 11.176], [8.126, 1.276, 12.592], [7.281, 5.933, 23.477], [9.801, 0.54, 16.765], [4.569, 6.17, 23.577], [4.416, 10.626, 19.539], [3.985, 2.225, 15.131], [10.488, 4.227, 19.538], [1.944, 10.84, 15.872], [4.685, 2.267, 23.616], [8.593, 0.818, 23.619], [8.019, 10.426, 14.767], [7.727, 4.54, 20.312], [6.692, 8.034, 18.252], [6.246, 3.509, 16.252], [7.35, 7.86, 22.79], [1.787, 4.126, 22.007], [5.647, 7.883, 24.01], [0.366, 4.05, 23.596], [6.108, 6.356, 17.317], [2.632, 9.609, 18.638], [6.009, 5.485, 15.68], [10.153, 8.011, 15.024], [1.152, 10.662, 17.696], [8.71, 1.888, 21.198], [2.769, 8.262, 15.253], [9.943, 9.64, 23.412], [2.758, 1.47, 20.102], [4.482, 6.018, 19.821], [8.836, 6.937, 18.474], [3.085, 3.086, 18.875], [8.409, 8.618, 24.183], [8.696, 6.743, 21.646], [9.559, 5.67, 23.17], [6.076, 2.517, 22.183], [10.087, 2.906, 16.373], [3.099, 2.677, 22.534], [5.279, 5.957, 21.762], [10.641, 10.802, 19.705], [2.715, 5.583, 23.014], [3.364, 0.559, 23.776], [8.868, 9.574, 21.701], [6.771, 4.439, 22.028], [6.183, 1.032, 20.07], [3.715, 10.062, 21.444], [2.798, 4.512, 20.31], [10.642, 7.33, 23.656], [4.558, 9.497, 23.246], [10.014, 2.321, 19.632], [9.639, 9.138, 19.766], [5.016, 4.217, 24.091], [5.877, 0.578, 23.736], [8.404, 3.857, 23.075], [9.812, 4.81, 16.488], [2.482, 4.107, 17.313], [1.914, 7.772, 18.766], [0.96, 2.173, 18.049], [9.77, 2.362, 22.953], [1.251, 6.623, 17.043], [0.591, 0.912, 23.564], [4.96, 4.126, 19.16], [9.371, 5.743, 19.99], [7.213, 0.677, 22.11], [9.575, 6.759, 16.501], [8.096, 9.652, 18.642], [3.262, 7.91, 23.472], [2.072, 0.781, 22.043], [6.155, 7.104, 19.848], [1.678, 7.388, 22.265], [6.183, 9.331, 21.843], [0.704, 2.407, 21.459], [0.374, 5.619, 21.631], [1.22, 9.356, 22.379], [5.239, 9.28, 18.344], [8.776, 2.371, 14.922], [10.454, 0.538, 13.81], [7.768, 8.165, 13.978], [3.547, 8.188, 12.804], [5.658, 7.252, 14.481], [0.405, 7.608, 20.211], [10.747, 8.828, 17.95], [4.306, 8.384, 14.431], [3.51, 6.615, 18.113], [5.848, 1.381, 15.124], [7.905, 8.512, 16.427], [2.37, 1.684, 14.722], [5.116, 9.893, 14.855], [2.769, 5.696, 16.733], [4.742, 0.352, 11.888], [4.445, 1.706, 18.148], [6.876, 0.84, 16.954], [2.937, 7.251, 20.538], [8.253, 10.229, 16.8], [3.955, 5.579, 15.496], [8.716, 2.605, 18.132], [1.128, 9.256, 14.114], [2.833, 2.783, 12.644], [6.508, 2.647, 18.453]]}, "run_times": ["melt and quench of 2 cells with the learned potential PET-MAD, 64 runs (168 atoms): 2,917 to 5,629 s each on 4 vCPUs (AMD EPYC, Intel Xeon).", "r²SCAN relaxation, 128 runs (168 atoms): 474 to 12,619 s each on 16 vCPUs (AMD EPYC, Intel Xeon).", "HSE06 single point, 4 runs (168 atoms): 518 to 1,249 s each on 16 vCPUs (AMD EPYC, Intel Xeon)."]}